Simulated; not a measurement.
{"formula": "CsCoF4", "space_group": "P-1", "property": "orbital make-up of the electronic states", "method": {"name": "r²SCAN+U (U = 2.3 eV on Co), with Löwdin's projections of the states", "program": "our DFT code", "known_error": "In our tests on eleven compounds of Cr to Ni, VASP's U, which acts on other orbitals than our DFT code's, gave the d states 1 to 9 points more of the valence edge, in one made the lowest empty state another band's, and moved the d states' centre up by up to 0.4 eV and the anion's p down by up to 0.6 in the five where those were compared, while another choice of orbitals often changes a share by 10 to 60% of itself."}, "notes": ["Our DFT code projects the states on free atoms' orbitals, made orthogonal by Löwdin's method, and our own script averages over energy, so counts and shares are approximate.", "A shell's centre is the mean energy of the middle 80% of its filled states, over all its element's atoms, and its marks are the means around their 10% and 90% points. Its count includes its share of the bonds, so a formally empty shell has one too.", "What a shell has below the lowest energy that is counted, as in the 2s bands of N, O and F, is left out, so its count can be short.", "Energies are from the valence-band top, and states are counted down to −12 eV, or −17 for Cs 5p. A shell may have gaps between its marks, so its centre is a mean and needn't be a level. Weight in a distant band can pull a mark far out, and the centre too.", "The U lowers the filled states of the shell that it acts on and raises the empty ones, so these figures depend on its size.", "The shares of the highest filled and the lowest empty state are means over any states that are degenerate with them. Those within 0.3 eV can differ, since a flatter band nearby can outweigh that state.", "The rest of the states lies in shells that aren't named, such as most elements' outer s, or in no orbital, as between the atoms. Most metals' empty p shells aren't projected on, so their neighbours' counts and shares take in part of that weight.", "The empty d shell of Cs isn't projected on, so the other atoms' shares take in part of that weight.", "These states are calculated without spin–orbit coupling, which would split Cs 5p.", "The remaining notes are on the crystal's structure and ground state.", "In our tests on five chlorides and bromides, the gap in r²SCAN with a U was up to 1.5 eV too narrow. We have tested no fluoride, whose gap may be several eV too narrow.", "r²SCAN+U can choose the wrong magnetic order, or give one to a crystal that really has none."], "caution": "The crystal's structure or ground state is in some doubt; see the notes after the results.", "values": {"filled_shells": {"Cs 5p": {"electrons_per_atom": 6.0, "centre_eV": -4.75, "lower_mark_eV": -5.2, "upper_mark_eV": -3.5}, "Co 3d": {"electrons_per_atom": 6.6, "centre_eV": -4.31, "lower_mark_eV": -6.4, "upper_mark_eV": -0.5}, "F 2p": {"electrons_per_atom": 5.7, "centre_eV": -2.14, "lower_mark_eV": -4.5, "upper_mark_eV": -0.6}}, "shares_within_0.3_eV_of_the_valence_band_top_percent": {"F 2p": 65, "Co 3d": 32, "the rest": 2}, "shares_within_0.3_eV_of_the_conduction_band_bottom_percent": {"Co 3d": 87, "F 2p": 13, "the rest": 1}, "shares_of_the_highest_filled_state_percent": {"F 2p": 56, "Co 3d": 41, "the rest": 2}, "shares_of_the_lowest_empty_state_percent": {"Co 3d": 88, "F 2p": 11, "the rest": 1}}, "structure": {"cell": {"a": 5.06, "b": 6.771, "c": 7.302, "alpha": 112.76, "beta": 109.62, "gamma": 91.15}, "sites": [["Cs", "2i", 0.0578, 0.1739, 0.3415], ["Co", "2i", 0.3109, 0.604, 0.1256], ["F", "2i", 0.0531, 0.3081, 0.9774], ["F", "2i", 0.3059, 0.6163, 0.3749], ["F", "2i", 0.3386, 0.5343, 0.8498], ["F", "2i", 0.4832, 0.1151, 0.7541]], "relaxed_in": "r²SCAN+U (U = 2.3 eV on Co)", "starting_structure": "a calculated one from the Alexandria database"}, "ground_state": {"method": "r²SCAN+U", "program": "our DFT code", "energy_above_hull_meV_per_atom": 31, "magnetic_order": "antiferromagnetic"}, "notes_on_the_results": {"notes": ["The highest energy at which Cs 5p holds most of the states is −4.42 eV, and the next band begins 0.10 eV above that.", "The remaining notes are on the crystal's structure and ground state.", "The crystal lies 31 meV per atom above another structure of this formula, one from the Materials Project in space group I4/mcm.", "The electrons with a U may settle in several states, and this is the lowest that a search found in this cell."]}, "run_times": {"this_property": ["Our DFT code, r²SCAN+U single point with density of states (24 atoms, 48 k-points, 486-point k-mesh for the density of states, spin-polarised): 5.8 min on 16 vCPUs (Intel Xeon)."]}}